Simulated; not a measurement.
{"formula": "K2ReCl5F", "space_group": "I4mm", "property": "electric field gradients and quadrupole couplings", "method": {"name": "r²SCAN+rVV10", "program": "dft", "known_error": "In our tests on 74 crystals, none a known magnet or with a U, 83 quadrupole couplings lay typically 10% from the measured ones, but small ones can be far off, and in four salts with nearly degenerate d orbitals Fe's Mössbauer splittings were mostly 1.6 to 3 times too large."}, "notes": ["The gradients are for atoms at rest. Vzz is the tensor's principal value of largest size. A coupling is the size of eQVzz/h, for the isotope's tabulated quadrupole moment Q (Stone, IAEA, INDC(NDS)-0833, 2021). A site's number counts its element's sites in the structure's order. The gradients are calculated with harder PAW data than usual, which can change the gradients at elements other than Re by about a tenth.", "Spin–orbit coupling is left out, which can move the gradients at and beside Re. In our tests it moved some heavy elements' by next to nothing, and Bi's in Bi₂Se₃ by over half.", "The gradients are those of the magnetic state, whose order, uneven filling of the orbitals or slight distortion can give a site a gradient or an asymmetry that the structure's symmetry forbids. Where it makes a site's atoms differ, the largest is given. An NQR line leaves out the hyperfine field of that order, which would split it.", "The remaining notes are on the crystal's structure and ground state.", "Without a U, the gap in r²SCAN+rVV10 of a compound with moments on an open d shell can be several times too narrow.", "The magnetic orders were compared without spin–orbit coupling, which is strong on Re, and can change which is lowest.", "r²SCAN+rVV10 can choose the wrong magnetic order, or give one to a crystal that really has none."], "structure": {"cell": {"a": 6.869, "c": 9.364}, "sites": [["K", "4b", 0, 0.5, 0], ["Re", "2a", 0, 0, 0.2496], ["Cl", "2a", 0, 0, -0.0002], ["Cl", "8c", 0.2429, 0.2429, 0.251], ["F", "2a", 0, 0, 0.4581]], "relaxed_in": "r²SCAN+rVV10", "starting_structure": "a calculated one from the Alexandria database"}, "values": {"sites": {"K": {"Vzz_1e21_V_per_m2": 0.45, "asymmetry": 0.02, "isotope": "39K", "quadrupole_coupling_size_MHz": 0.659, "highest_NQR_line_MHz": 0.33}, "Re": {"Vzz_1e21_V_per_m2": -11.6, "asymmetry": 0.0, "Vzz_axis": "along c (towards a neighbouring F)", "isotope": "187Re", "quadrupole_coupling_size_MHz": 545, "highest_NQR_line_MHz": 163}, "Cl1": {"Vzz_1e21_V_per_m2": 12.5, "asymmetry": 0.01, "isotope": "35Cl", "quadrupole_coupling_size_MHz": 24.8, "highest_NQR_line_MHz": 12.4}, "Cl2": {"Vzz_1e21_V_per_m2": 13.2, "asymmetry": 0.02, "isotope": "35Cl", "quadrupole_coupling_size_MHz": 26.0, "highest_NQR_line_MHz": 13.0}, "F": {"Vzz_1e21_V_per_m2": 10.7, "asymmetry": 0.0}}}, "ground_state": {"method": "r²SCAN+rVV10", "program": "dft", "energy_above_hull_meV_per_atom": 25, "magnetic_order": "antiferromagnetic"}, "notes_on_the_results": {"notes": ["By Löwdin's projections, Re's d orbitals hold 5.20 electrons, and dxy + dx²−y² − (dxz + dyz)/2 − dz² is +0.08, with z along the axis of Vzz. These counts move charge from anions to cations, so they compare only between sites with like neighbours, and to about 0.03 electron. A positive imbalance makes Vzz more positive, but uneven p orbitals, which aren't counted, often outweigh it."]}, "run_times": {"this_property": ["r²SCAN+rVV10 single point with electric field gradients (18 atoms, 96 k-points, spin-polarised, 800 eV cutoff): 30 s on 16 vCPUs (AMD EPYC).", "r²SCAN+rVV10 single point (18 atoms, 96 k-points, spin-polarised): 57 s on 16 vCPUs (Intel Xeon).", "Together these used 23 vCPU-minutes."]}}